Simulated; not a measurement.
{"formula": "Cr2C", "space_group": "Pbcn", "property": "orbital make-up of the electronic states", "method": {"name": "r²SCAN, with Löwdin's projections of the states", "program": "our DFT code", "known_error": "In our tests on 61 crystals, our DFT code and VASP agreed within 0.05 eV on a centre and 1 point on a share nine times in ten, but another choice of orbitals often changes a share by 10 to 60% of itself, and typically moves a centre by 0.1 eV, or by 0.3 for an early metal's d and 0.7 for a metal's p."}, "notes": ["Our DFT code projects the states on free atoms' orbitals, made orthogonal by Löwdin's method, and our own script averages over energy, so counts and shares are approximate.", "A shell's centre is the mean energy of the middle 80% of its filled states, over all its element's atoms, and its marks are the means around their 10% and 90% points. Its count includes its share of the bonds, so a formally empty shell has one too.", "Energies are from the Fermi level, and states are counted down to −17 eV. A shell may have gaps between its marks, so its centre is a mean and needn't be a level. Weight in a distant band can pull a mark far out, and the centre too.", "Densities of states are of both spins, and are converged to about 5%, except beside narrow peaks and in dips. Those at the Fermi level are averaged over about 0.1 eV, so beside a steep edge they take in its tail.", "The rest of the states lies in shells that aren't named, such as most elements' outer s, or in no orbital, as between the atoms. Most metals' empty p shells aren't projected on, so their neighbours' counts and shares take in part of that weight.", "The remaining notes are on the crystal's structure and ground state.", "r²SCAN puts the magnetic metals Cr, Fe and Co too low in energy beside many of their compounds, so one that has been made can seem unstable, most of all where that element is among its competing phases.", "r²SCAN can give a metal moments that are too large, or that the real one lacks, and can choose the wrong order."], "caution": "The crystal's structure or ground state is in some doubt; see the notes after the results.", "structure": {"cell": {"a": 4.524, "b": 5.611, "c": 4.99}, "sites": [["Cr", "8d", 0.2381, 0.103, 0.0741], ["C", "4c", 0, 0.3558, 0.25]], "relaxed_in": "r²SCAN", "starting_structure": "a calculated one from the Alexandria database"}, "values": {"filled_shells": {"Cr 3d": {"electrons_per_atom": 5.0, "centre_eV": -2.52, "lower_mark_eV": -6.0, "upper_mark_eV": -0.7}, "C 2p": {"electrons_per_atom": 3.4, "centre_eV": -4.7, "lower_mark_eV": -6.2, "upper_mark_eV": -2.3}}, "states_at_the_fermi_level_per_eV_per_atom": 0.49, "mean_states_per_eV_per_atom_in_ranges_from_the_fermi_level": {"−1.5 to 0 eV": 0.77, "−0.3 to 0 eV": 0.47, "0 to 0.3 eV": 0.4, "0 to 1.5 eV": 0.74}, "shares_at_the_fermi_level_percent": {"Cr 3d": 87, "C 2p": 7, "the rest": 6}, "states_at_the_fermi_level_per_eV_per_atom_of_its_element": {"Cr 3d": 0.64, "C 2p": 0.11}}, "ground_state": {"method": "r²SCAN", "program": "our DFT code", "energy_above_hull_meV_per_atom": 5, "magnetic_order": "antiferromagnetic"}, "notes_on_the_results": {"notes": ["Within 1.5 eV of the Fermi level the density of states, per eV and atom and averaged over about 0.1 eV, is highest (1.33) at −1.35 eV. It stays above half of that from −2.93 to −0.78 eV, which reaches beyond those 1.5 eV. Within 1.5 eV of the Fermi level it is lowest (0.37) at +0.15 eV.", "The remaining notes are on the crystal's structure and ground state.", "Learned potentials relaxed some other structures of this formula and put them higher, and DFT didn't calculate them, so one may still be lower."]}, "run_times": {"this_property": ["Our DFT code, r²SCAN single point with density of states (12 atoms, 392 k-points, 2,340-point k-mesh for the density of states, spin-polarised): 1.9 min on 16 vCPUs (AMD EPYC)."]}}